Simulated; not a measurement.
{"formula": "BaZnF6", "space_group": "R-3m", "property": "orbital make-up of the electronic states", "method": {"name": "r²SCAN, with Löwdin's projections of the states", "program": "our DFT code", "known_error": "In our tests on 61 crystals, our DFT code and VASP agreed within 0.05 eV on a centre and 1 point on a share nine times in ten, but another choice of orbitals often changes a share by 10 to 60% of itself, and typically moves a centre by 0.1 eV, or by 0.3 for an early metal's d and 0.7 for a metal's p."}, "notes": ["Our DFT code projects the states on free atoms' orbitals, made orthogonal by Löwdin's method, and our own script averages over energy, so counts and shares are approximate.", "A shell's centre is the mean energy of the middle 80% of its filled states, over all its element's atoms, and its marks are the means around their 10% and 90% points. Its count includes its share of the bonds, so a formally empty shell has one too.", "What a shell has below the lowest energy that is counted, as in the 2s bands of N, O and F, is left out, so its count can be short.", "In our tests against measurement (in arXiv:1505.05245 and arXiv:2007.11150), r²SCAN put the d states of Zn and Cd 1.6 to 3.2 eV too high.", "Energies are from the valence-band top, and states are counted down to −12 eV, or −17 for Ba 5p and Zn 3d. A shell may have gaps between its marks, so its centre is a mean and needn't be a level. Weight in a distant band can pull a mark far out, and the centre too.", "The shares of the highest filled and the lowest empty state are means over any states that are degenerate with them. Those within 0.3 eV can differ, since a flatter band nearby can outweigh that state.", "The rest of the states lies in shells that aren't named, such as most elements' outer s, or in no orbital, as between the atoms. Most metals' empty p shells aren't projected on, so their neighbours' counts and shares take in part of that weight.", "The empty d shell of Ba is projected on for the shares, and not for the counts.", "The d shell of Ba is wide enough to take in part of the neighbours' states, so its weight in the filled states can be too high.", "These states are calculated without spin–orbit coupling, which would split Ba 5p.", "The remaining notes are on the crystal's structure and ground state.", "r²SCAN can choose the wrong magnetic order, or give one to a crystal that really has none."], "caution": "The crystal's structure or ground state is in some doubt; see the notes after the results.", "values": {"filled_shells": {"Ba 5p": {"electrons_per_atom": 6.0, "centre_eV": -8.42, "lower_mark_eV": -8.5, "upper_mark_eV": -7.1}, "Zn 3d": {"electrons_per_atom": 9.5, "centre_eV": -5.73, "lower_mark_eV": -6.6, "upper_mark_eV": -3.7}, "F 2p": {"electrons_per_atom": 5.6, "centre_eV": -1.55, "lower_mark_eV": -4.0, "upper_mark_eV": -0.5}}, "shares_within_0.3_eV_of_the_valence_band_top_percent": {"F 2p": 99}, "shares_within_0.3_eV_of_the_conduction_band_bottom_percent": {"F 2p": 78, "Zn 3d": 19, "Ba 5d": 1, "the rest": 2}, "shares_of_the_highest_filled_state_percent": {"F 2p": 100}, "shares_of_the_lowest_empty_state_percent": {"F 2p": 76, "Zn 3d": 20, "Ba 5d": 2, "the rest": 2}}, "structure": {"cell": {"a": 7.424, "c": 7.057}, "sites": [["Ba", "3a", 0, 0, 0], ["Zn", "3b", 0, 0, 0.5], ["F", "18h", 0.1156, 0.8844, 0.6612]], "relaxed_in": "r²SCAN", "starting_structure": "a calculated one from the Alexandria database"}, "ground_state": {"method": "r²SCAN", "program": "our DFT code", "energy_above_hull_meV_per_atom": 75, "magnetic_order": "antiferromagnetic"}, "notes_on_the_results": {"notes": ["The highest energy at which Ba 5p holds most of the states is −8.31 eV, and the next band begins 1.55 eV above that.", "The remaining notes are on the crystal's structure and ground state.", "The crystal's relaxation began in space group C2/m with 8 atoms in the primitive cell, and ended within 0.03 Å of the higher symmetry of space group R-3m.", "In r²SCAN, a gap as narrow as this crystal's is often half the real one, or less."]}, "run_times": {"this_property": ["Our DFT code, r²SCAN single point with density of states, 2 runs (32 atoms, 5×5×5 k-mesh, 10×10×10 k-mesh for the density of states, spin-polarised): 80 to 89 s each on 16 vCPUs (AMD EPYC).", "Of these, the runs added for the analysis of the shells (methods run: r²SCAN) used 21 vCPU-minutes.", "Of these, the runs added for the analysis of the band edges (methods run: r²SCAN) used 24 vCPU-minutes.", "A calculation may also rest on runs that weren't added for it."]}}